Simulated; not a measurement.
{"formula": "Mg6CuGa2", "space_group": "P-62m", "property": "relaxed structure and formation energy", "method": {"name": "r²SCAN", "program": "dft", "known_error": "On alloys and other crystals with few anions or none in our tests, it missed measured formation enthalpies by 0.05 eV per atom and volumes by 1.5% on average. Its competing phases and elements may have used any of our builds. Put on one zero, their energies agreed within 0.13 meV per atom in nine of ten, but about one magnetic run in fifty ended in another state."}, "notes": ["A learned potential took the relaxation's first steps, and DFT finished it. No distortion of lower symmetry was looked for, except any that an order of spins or orbitals brings, so the crystal may be unstable against one.", "The hull is built from a list of measured and predicted phases of these elements, in the same method. Most of those were relaxed by a learned potential and then loosely by DFT, which in a few left the potential's cell as it was.", "In our tests the cohesive energies of 22 transition metals missed by 0.4 eV per atom on average, and a compound carries its elements' errors in proportion.", "The states at the Fermi level are averaged over about 0.1 eV.", "A label such as Mg1 counts that element's sites, in the structure's order.", "The formation energy is relative to hcp Mg, fcc Cu and α-Ga.", "Our list of phases has no other structure of this formula, so none was compared."], "structure": {"cell": {"a": 7.708, "c": 3.317}, "sites": [["Mg", "3f", 0.3816, 0, 0], ["Mg", "3g", 0.735, 0, 0.5], ["Cu", "1a", 0, 0, 0], ["Ga", "2d", "1/3", "2/3", 0.5]], "relaxed_in": "r²SCAN", "before_relaxation": {"source": "a calculated one from the Alexandria database", "space_group": "P-62m", "cell": {"a": 7.749, "c": 3.372}, "sites": [["Mg", "3f", 0.381, 0, 0], ["Mg", "3g", 0.7352, 0, 0.5], ["Cu", "1a", 0, 0, 0], ["Ga", "2d", "1/3", "2/3", 0.5]]}}, "values": {"formation_energy_eV_per_atom": -0.123, "energy_above_hull_meV_per_atom": 23, "cohesive_energy_eV_per_atom": 2.33, "band_gap_eV": 0.0, "states_at_fermi_level_per_eV_per_atom": 0.34, "unenhanced_sommerfeld_coefficient_mJ_per_K2_per_mol_of_atoms": 0.81, "density_g_per_cm3": 3.39, "volume_Å3_per_atom": 18.97, "magnetic_order": "none", "dimensions_of_bonding": 3, "is_polar": false, "nearest_neighbours_Å": {"Mg–Cu": 2.63, "Mg–Ga": 2.87}, "neighbours": {"Mg1": "4 Ga at 2.92 Å, 1 Cu at 2.94 Å and 8 Mg (4 at 3.09, 2 at 3.19 and 2 at 3.32 Å)", "Mg2": "2 Cu at 2.63 Å, 2 Ga at 2.87 Å and 8 Mg (4 at 3.09, 2 at 3.19 and 2 at 3.32 Å)", "Cu": "9 Mg (6 at 2.63 and 3 at 2.94 Å)", "Ga": "9 Mg (3 at 2.87 and 6 at 2.92 Å) and 2 Ga at 3.32 Å"}, "shortest_distances_of_other_pairs_Å": {"Cu–Cu": 3.32}, "lowest_mixture_of_other_formulas": [{"formula": "Mg5Ga2", "space_group": "Ibam", "share_of_atoms": 0.583, "formation_energy_eV_per_atom": -0.142, "structure_is_from": "the Materials Project"}, {"formula": "Mg3Cu2Ga", "space_group": "Fd-3m", "share_of_atoms": 0.333, "formation_energy_eV_per_atom": -0.192, "structure_is_by_analogy": true}, {"formula": "Mg", "share_of_atoms": 0.083}], "energy_above_that_mixture_meV_per_atom": 23}, "notes_on_the_results": {"notes": ["The relaxed crystal is itself among the listed phases, one from Alexandria.", "No lower state came from starting with parallel or opposed spins."]}, "run_times": {"relaxation_and_ground_state": ["The learned potential PET-MAD, first guess at the structure, which DFT may not use (9 atoms): 10 s on 4 vCPUs (AMD EPYC).", "r²SCAN single point, 8 runs (9 atoms): from 11 s (275 k-points, light settings) to 21 s (275 k-points, spin-polarised, light settings) on 4 vCPUs (AMD EPYC), summing to 2.2 min.", "r²SCAN single point, 3 runs (18 atoms, spin-polarised, light settings): from 14 s (150 k-points) to 24 s (198 k-points) on 16 vCPUs (AMD EPYC), summing to 53 s.", "r²SCAN relaxation (9 atoms, 275 k-points, 6 steps): 23 s on 4 vCPUs (AMD EPYC).", "r²SCAN relaxation (9 atoms, 735 k-points, 5 steps): 10 s on 16 vCPUs (AMD EPYC).", "r²SCAN single point with band energies (9 atoms, 300 k-points, bands at 144 k-points): 9 s on 16 vCPUs (AMD EPYC).", "Together these used 30 vCPU-minutes."]}}